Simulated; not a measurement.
{"formula": "MgSnAs2", "space_group": "I-42d", "property": "point defect", "of": {"defect": "Mg on Sn's site"}, "method": {"name": "HSE06 supercell at one k-point, with the atoms held where r²SCAN+rVV10 left them after a search in PBEsol, and corrected for its size", "program": "VASP 6.6.1, with our DFT code for the band gap and the permittivities, and pydefect 0.10.1 for the correction", "known_error": "This sort of defect wasn't checked systematically, but donors' levels deeper than 0.1 eV were 0.3 eV from measured ones on average, and anion vacancies' 0.5 eV."}, "notes": ["Charges from +2 to −2 were calculated, in a supercell of 48 atoms whose images lie 11.3 Å apart. There, at one mean-value k-point, away from Γ, VASP relaxed 13 defect structures with PBEsol, and then, with r²SCAN+rVV10, the best at each charge that the defect held. A relaxation stops, often at its first step in the second functional, once it is predicted to gain under 4 meV more in the first or 8 meV in the second, and that gain is counted. One that runs out of steps may have up to 50 meV left. The size correction (after Kumagai and Oba) uses a static permittivity of 11.7 to 12.5 by axis.", "Only the nearest neighbours are listed, so longer bonds may be left out."], "caution": "Some of these results are doubtful; see the notes after them.", "values": {"host_band_gap_eV": 1.3, "stable_charges": [0, -1, -2], "transition_levels": [{"charges": "0/-1", "above_valence_band_eV": null, "below_conduction_band_eV": null}, {"charges": "-1/-2", "above_valence_band_eV": null, "below_conduction_band_eV": null}]}, "structure": {"cell": {"a": 6.072, "c": 11.871}, "sites": [["Mg", "4a", 0, 0, 0], ["Sn", "4b", 0, 0, 0.5], ["As", "8d", 0.2499, 0.25, 0.125]], "relaxed_in": "r²SCAN+rVV10", "starting_structure": "a calculated one from the Materials Project"}, "ground_state": {"method": "r²SCAN+rVV10", "program": "our DFT code", "energy_above_hull_meV_per_atom": 0, "magnetic_order": "none"}, "notes_on_the_results": {"notes": ["VASP then ran HSE06 on three of the defect's structures and on the perfect cell, with the atoms held. Those are the states that were stable in r²SCAN or might become so, and the hybrid hasn't tested any other charge. The valence-band top is the perfect cell's highest level, moved by r²SCAN's step from its k-point to the true top, and the gap of 1.3 eV is HSE06's by our DFT code. These values leave out spin–orbit coupling, which narrows the ground state's gap by 0.07 eV.", "A carrier is widely spread in the hybrid. In so small a cell its exchange with itself and the size correction then make its level too deep, so that isn't settled. In our tests such acceptors came out 0.15 to 0.35 eV deeper than measured.", "As the Fermi level rises through the gap, the defect's charge goes from 0 to −1, then −2. (0/−1) isn't settled, and came out 0.15 eV above the valence-band top and 1.15 eV below the conduction-band bottom. (−1/−2) isn't settled, and came out 0.54 eV above the valence-band top and 0.76 eV below the conduction-band bottom. No positive state was found to be stable in the gap.", "Counting from the valence-band top, the study from r²SCAN+rVV10's energies, in the same gap, has (0/−1) at 0.06 eV; (−1/−2) at 0.40 eV.", "At a charge of −2, it has 4 As at 2.57 Å, where Sn had 4 As at 2.61 Å. At a charge of −1, with one unpaired electron and 39% of the atoms' spin on two As, it has 4 As at 2.55 to 2.62 Å, where Sn had 4 As at 2.61 Å. At a charge of 0, it has 4 As at 2.55 to 2.65 Å, where Sn had 4 As at 2.61 Å.", "At a charge of 0 and −1 a carrier has a wide orbital, which in so small a cell gains up to 0.10 eV too much by exchange with itself, so it may be bound that much less.", "The remaining notes are on the crystal's structure and ground state.", "At its size, the gap in r²SCAN+rVV10 is typically 20 to 40% too narrow, by our tests, and can be under half the real one."]}, "run_times": {"this_property": ["Our DFT code, r²SCAN single point, 2 runs (8 atoms): 5 s (75 k-points) and 12 s (200 k-points) on 4 vCPUs.", "Our DFT code, r²SCAN single point with band energies, 3 runs (8 atoms): from 8 s (5×5×5 k-mesh, bands at 4 k-points) to 23 s (75 k-points, bands at 49 k-points) on 4 vCPUs, summing to 48 s.", "Our DFT code, HSE06 single point with band energies (8 atoms, 75 k-points, bands at 2 k-points): 52 s on 16 vCPUs (AMD EPYC).", "Our DFT code, r²SCAN DFPT Γ-point phonons, permittivity and Born charges with their ground state (8 atoms, 5×5×5 k-mesh, 9×9×9 k-mesh for the density and further k-points of its own for the field's response): 73 s on 16 vCPUs (AMD EPYC).", "pydefect, finite-size charge corrections, 14 runs: 2 to 3 s each on 4 vCPUs (AMD EPYC), summing to 34 s.", "Its runs, timed or not, include those on the perfect crystal, and the semilocal search for the defect's structures."]}}